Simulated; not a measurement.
{"step": "Nb(CH3O)2* → Nb(CH3O)* + CH3O*", "face": "NbSi₂(10-12)", "about": "Part of a network of reactions for the thermal atomic layer deposition of NbSi2 on itself. The slab was cut from the crystal at rev-vdW-DF2's lattice (a = 4.810, c = 6.607 Å), and is 7.6 Å thick, with its lowest 52% of atoms held and Si outermost. In rev-vdW-DF2 it had the lowest surface energy, by only 1 to 3%, of 24 endings of 6 low-index faces that aren't polar, each in its smallest cell, at chemical potentials midway between those of the film's equilibria with its two neighbouring solids. In rev-vdW-DF2's tests of this slab with Cl, CO and an adatom, a finer k-mesh than the energies' moved an energy of adsorption by up to 0.006 eV (0.5%), a wider cell (where the site was the same) by 0.01 eV (1.0%), and more held layers by 0.03 eV (2.5%), where the percentages are of those energies' mean size.", "method": "Plane-wave PAW DFT in our DFT code. rev-vdW-DF2 made the structures and vibrations, from starts that learned potentials proposed, and r²SCAN+rVV10, optB88-vdW and RPBE are single points on those structures. optB88-vdW is close kin to rev-vdW-DF2, so their agreement shows little, and RPBE has no dispersion, so it binds large fragments too weakly. A star marks what is adsorbed. Each fragment is alone in its cell on a clean face, where a film that grows is crowded and rough. Energies are electronic, with no zero-point energy unless they say so. The slab is Nb27Si60, with its lowest 45 atoms held, in a cell of 1.53 nm² by 25 Å, with a dipole correction. Its k-mesh is 2×2 shifted for structures and 3×3 shifted for energies, which are extrapolated from a Gaussian smearing of 0.2 eV. Each energy had a search for lower electronic states. rev-vdW-DF2's also tested for a magnet, and the other methods have spin only where it found one. Wavenumbers are with the slab held still, so by the reduced mass the stretch of a bond to one of its atoms is too low, by up to about half where that atom is much the lighter. Reactants and products are each at their lowest found, and apart, from runs that aren't among those timed here. Atoms count as bonded within 1.22 times the sum of their covalent radii plus 0.1 Å, and hollows of different stacking aren't told apart.", "search": "The learned potential PET-MAD began 18 scans and 40 guesses with the bonds half made, and refined the lowest, which it also tried at 24 other places. Another learned potential climbed from 32 copies of the lowest tops. DFT tried 1 of the lowest paths, and a lower one may exist. Moves between sites and conformers are taken to be faster than the step. One calculator jumped between all these structures, which is the likely cause of any warning on its trajectory's energy.", "known_errors": ["Against 15 barriers of small molecules on Ru, Rh, Ir and NiAl, derived from measurements (three are those of functionals that match molecular beams, one of them RPBE), the mean absolute error was 0.41 eV (46% of the mean size) in rev-vdW-DF2, 0.50 (55%) in r²SCAN+rVV10, 0.35 (39%) in optB88-vdW and 0.16 (18%) in RPBE. On average rev-vdW-DF2 put the 7 from the gas 0.56 eV (77%) too low, the 5 splittings on the surface 0.29 eV (31%) too low and the 3 recombinations 0.28 eV (22%) too high. In rev-vdW-DF2, 29 differences between them of over 0.2 eV (0.87 on average) were 58% off, and 86% had the right sign. So rev-vdW-DF2 missed our pass mark (0.2 eV and 25%, with differences under 50% off and 85% right in sign). RPBE met it. Trends between faces are barely tested. No measured case had a halogen, a precursor or a large ligand, or was on Mo or a silicide.", "In all 26 whole reactions that were checked against tabulated enthalpies (of metal halides, carbonyls and RuO₄), all four methods put the way from the gaseous precursor to the film too far uphill, by a mean 1.6 to 1.9 eV a molecule (47% to 57% of the mean size). Their spread doesn't show this error, and how it's shared among the steps is unknown.", "A random 162 steps were searched again on PET-MAD alone, about three times as hard and from another seed. In rev-vdW-DF2 its top was over 0.1 eV lower (about 14% of a typical barrier) in 24, and that much higher in 11. Only 10 of the lower ones were converged saddles that lead to the products, and those were at most 0.5 eV lower.", "As a test of the program alone, VASP made r²SCAN+rVV10 single points on the same structures for 1099 steps of smaller fragments without spin. Its barriers differed from our DFT code's by a mean 0.004 eV (0.6% of their mean size), and by at most 0.03."], "outcome": "The top is a saddle that was converged on DFT's forces, with a negative curvature along its mode. DFT relaxations from its two sides gave the structures before and after it. Those could stop at 0.05 eV/Å, so either may be a shelf and no true minimum.", "top_above_the_reactants_eV": {"rev-vdW-DF2": 0.12, "r²SCAN+rVV10": 0.13, "optB88-vdW": 0.11, "RPBE": 0.01, "range": "0.12 eV, of values near zero (0.02 eV without RPBE)"}, "reaction_energy_eV": {"rev-vdW-DF2": -0.32, "r²SCAN+rVV10": -0.38, "optB88-vdW": -0.29, "RPBE": -0.33, "range": "0.09 eV, 27% of their mean size (0.09 eV without RPBE)", "signs": "agree"}, "rates": {"about": "By transition-state theory, at kT/h over the highest in free energy of the top and the two sides, with no tunnelling, diffusion or count of equivalent paths. Where two fragments meet, a constant is per site, and is to be multiplied by both coverages. The adsorbate's atoms vibrate harmonically on a rigid slab, with imaginary modes and those under 50 cm⁻¹ raised to that, which understates the entropy of what is loosely bound.", "°C": [200, 300, 400], "forward": {"rev-vdW-DF2_zero_point_change_to_the_top_eV": -0.01, "rev-vdW-DF2_prefactor_over_the_top_at_300_°C_per_s": "4.9e+12", "log10_rate_constant_per_s": {"rev-vdW-DF2": [11.5, 11.7, 11.9], "r²SCAN+rVV10": [11.4, 11.7, 11.8], "optB88-vdW": [11.6, 11.8, 12.0], "RPBE": [12.7, 12.7, 12.7], "range": [1.3, 1.0, 0.9], "range_without_RPBE": [0.2, 0.1, 0.2]}}, "backward": {"rev-vdW-DF2_zero_point_change_to_the_top_eV": -0.02, "rev-vdW-DF2_prefactor_over_the_top_at_300_°C_per_s": "2.9e+12", "log10_rate_constant_per_s": {"rev-vdW-DF2": [8.0, 8.8, 9.3], "r²SCAN+rVV10": [7.2, 8.2, 8.8], "optB88-vdW": [8.4, 9.1, 9.6], "RPBE": [9.1, 9.7, 10.1], "range": [1.9, 1.5, 1.3], "range_without_RPBE": [1.2, 0.9, 0.8]}}}, "in_rev-vdW-DF2": {"apart": {"Nb(CH3O)2*": "Nb to 2 Nb and 5 Si; O to 1 Si", "Nb(CH3O)*": "Nb to 2 Nb and 5 Si", "CH3O*": "O to 1 Nb and 1 Si"}, "along_the_path": {"before": {"eV_against_the_top_on_the_structures_mesh": -0.12, "parting_Nb1–O11_Å": 2.31, "bonded": "Nb to 2 Nb and 5 Si; O to 1 Si"}, "top": {"eV_against_the_top_on_the_structures_mesh": 0.0, "parting_Nb1–O11_Å": 2.99, "bonded": "Nb to 2 Nb and 5 Si; O to 1 Si"}, "after": {"eV_against_the_top_on_the_structures_mesh": -0.01, "parting_Nb1–O11_Å": 3.21, "bonded": "Nb to 2 Nb and 5 Si; O to 1 Si"}}, "at_the_top": {"bonds_to_the_slab_Å": {"Nb1–Si(s)": [2.54, 2.64, 2.67, 2.72, 2.88], "Nb1–Nb(s)": [3.18, 3.23], "O11–Si(s)": [1.69]}, "own_bonds_Å": {"Nb1–O6": 1.88, "C2–O6": 1.4, "C7–O11": 1.43}, "bader_charge_e": -0.04, "bader_charges_e": {"Nb1": 1.27, "C2": 0.54, "O6": -1.12, "C7": 0.48, "O11": -1.33}, "work_function_eV": {"clean": 4.98, "with_it": 4.33}, "d_band_centre_of_the_bonded_atoms_when_clean_eV": 0.64, "largest_move_of_a_slab_atom_Å": 0.34, "wavenumbers_cm-1": "20 32 46 62 92 106 124 134 155 165 196 215 248 496 520 1006 1123 1127 1129 1134 1144 1413 1420 1429 1432 1436 1437 2896 2915 2963 2983 2986 3009", "structure_Å": "Nb1 0.00 0.00 1.00; C2 0.25 -0.08 4.27; H3 1.31 -0.05 4.59; H4 -0.20 -1.03 4.60; H5 -0.29 0.75 4.74; O6 0.17 0.02 2.88; C7 0.47 -3.71 2.41; H8 0.50 -3.50 3.49; H9 1.47 -3.54 1.98; H10 0.19 -4.76 2.24; O11 -0.49 -2.83 1.82; Si(s) -0.22 0.05 -1.62; Nb(s) 0.56 2.60 -0.73; Nb(s) -2.58 -0.92 -0.71; Si(s) 1.57 -1.49 -0.64; Si(s) 2.32 0.85 -0.01; Si(s) -0.78 -2.64 0.16; Si(s) -1.83 1.49 0.07"}}, "doubts": ["Some of these results are doubtful; see the notes after them."], "notes_on_the_results": {"doubts": ["On a rigid slab the saddle has no imaginary mode, so its lowest one is left out of the rates."]}, "run_times": ["a search for a fragment's poses with the learned potential PET-MAD (98 atoms): 683 s on 16 vCPUs (AMD EPYC).", "a search for a step's saddles with the learned potential PET-MAD (98 atoms): 2,134 s on 16 vCPUs (Intel Xeon).", "rev-vdW-DF2 search for a saddle and its ends in our DFT code, with the learned potential PET-MAD choosing the steps (98 atoms): 444 s on 16 vCPUs (AMD EPYC).", "rev-vdW-DF2 relaxation of a slab in our DFT code (87 atoms): 33 s on 16 vCPUs (AMD EPYC).", "rev-vdW-DF2 single point on a slab in our DFT code, with a search for lower electronic states, 3 runs (87 to 98 atoms): 16 to 325 s each on 16 vCPUs (AMD EPYC, Intel Xeon).", "r²SCAN+rVV10 single point on a slab in our DFT code, with a search for lower electronic states, 2 runs (87 to 98 atoms): 89 to 261 s each on 16 vCPUs (AMD EPYC, Intel Xeon).", "optB88-vdW single point on a slab in our DFT code, with a search for lower electronic states, 2 runs (87 to 98 atoms): 48 to 57 s each on 16 vCPUs (AMD EPYC).", "RPBE single point on a slab in our DFT code, with a search for lower electronic states, 2 runs (87 to 98 atoms): 24 to 52 s each on 16 vCPUs (AMD EPYC).", "searches for saddles and their ends with a learned potential, and not DFT (98 atoms): 37 s on one shared H100.", "rev-vdW-DF2 force constants of an adsorbate by finite differences in our DFT code, 2 runs (98 atoms): 529 to 770 s each on 16 vCPUs (AMD EPYC, Intel Xeon)."]}